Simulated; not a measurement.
{"formula": "Ca2CuSn2", "space_group": "C2/m", "property": "electric field gradients and quadrupole couplings", "method": {"name": "r²SCAN", "program": "dft", "known_error": "In our tests on 74 crystals, 83 quadrupole couplings of various elements lay typically 10% from the measured ones, and within 25% four times in five, though small ones can be far off."}, "notes": ["The gradients are for atoms at rest. Vzz is the tensor's principal value of largest size. A coupling is the size of eQVzz/h, for the isotope's tabulated quadrupole moment Q (Stone, IAEA, INDC(NDS)-0833, 2021). A site's number counts its element's sites in the structure's order.", "Spin–orbit coupling is left out, which can move the gradients at and beside Sn. In our tests it moved some heavy elements' by next to nothing, and Bi's in Bi₂Se₃ by over half."], "caution": "Some of these results are doubtful; see the notes after them.", "values": {"sites": {"Ca1": {"Vzz_1e21_V_per_m2": 1.04, "asymmetry": 0.08, "isotope": "43Ca", "quadrupole_coupling_size_MHz": 1.02, "highest_NQR_line_MHz": 0.219}, "Ca2": {"Vzz_1e21_V_per_m2": 1.0, "asymmetry": 0.15, "isotope": "43Ca", "quadrupole_coupling_size_MHz": 0.986, "highest_NQR_line_MHz": 0.211}, "Cu": {"Vzz_1e21_V_per_m2": 2.1, "asymmetry": 0.41, "Vzz_axis": "towards a neighbouring Sn", "isotope": "63Cu", "quadrupole_coupling_size_MHz": 11.2, "highest_NQR_line_MHz": 5.75}, "Sn1": {"Vzz_1e21_V_per_m2": 16.2, "asymmetry": 0.3}, "Sn2": {"Vzz_1e21_V_per_m2": 14.7, "asymmetry": 0.06}}}, "structure": {"cell": {"a": 11.152, "b": 4.603, "c": 11.147, "beta": 117.8}, "sites": [["Ca", "4i", 0.0121, 0, 0.3348], ["Ca", "4i", 0.1853, 0, 0.1082], ["Cu", "4i", 0.2782, 0, 0.6508], ["Sn", "4i", 0.3486, 0, 0.4371], ["Sn", "4i", 0.4837, 0, 0.1227]], "relaxed_in": "r²SCAN", "starting_structure": "a calculated one from the Alexandria database"}, "ground_state": {"method": "r²SCAN", "program": "dft", "energy_above_hull_meV_per_atom": 3, "magnetic_order": "none"}, "notes_on_the_results": {"notes": ["By Löwdin's projections, Cu's d orbitals hold 9.75 electrons, and dxy + dx²−y² − (dxz + dyz)/2 − dz² is −0.02, with z along the axis of Vzz. These counts move charge from anions to cations, so they compare only between sites with like neighbours, and to about 0.03 electron. A positive imbalance makes Vzz more positive, but uneven p orbitals, which aren't counted, often outweigh it.", "At Ca1, Ca2, Sn1 and Sn2, a coarser mesh of k-points may change the gradient by up to a quarter, or by 0.04 × 10²¹ V/m² where it is small."]}, "run_times": {"this_property": ["r²SCAN single point with electric field gradients, 2 runs (10 atoms): 23 s (882 k-points) and 41 s (1,620 k-points) on 16 vCPUs (AMD EPYC).", "r²SCAN single point (10 atoms, 450 k-points): 23 s on 16 vCPUs (AMD EPYC).", "Together these used 23 vCPU-minutes."]}}